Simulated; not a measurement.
{"formula": "LaNi4Si", "space_group": "Cmmm", "property": "electron–phonon coupling and superconductivity", "method": {"name": "Harmonic phonons and their coupling to the electrons by linear response in r²SCAN, without spin–orbit coupling, and then the isotropic Eliashberg equations, with an assumed μ* of 0.13, the conventional value (arXiv:cond-mat/9604124), which we take at the phonons' root mean square energy", "program": "dft", "known_error": "In our tests on 39 superconductors it gave 0.3 to 5.5 times the measured transition temperature, and typically 1.3 times, on 20 its λ was typically 1.5 times the value inferred from experiment, and a few metals that hardly superconduct, or don't, got transitions of up to 12 K."}, "notes": ["The mesh of phonons stands for a supercell 12 Å wide. The electrons' smearing of 0.4 eV, with which the phonons were calculated, can hide a weak charge-density wave. For the sums over the Fermi surface, the phonons and their coupling were interpolated onto a much denser mesh.", "In our test, V and two compounds of Ni got three to five times their measured transitions, and other crystals that are rich in V, Cr or Ni may too.", "A transition temperature of zero means that none was found down to 0.1 K.", "Our own script gets the gap at 0 K, which is Δ and not 2Δ, from the isotropic transition by Mitrović's fit, the coherence length from that gap, and the penetration depth from λ and the plasma energy, as means over directions for a crystal without defects."], "caution": "Some of these results are doubtful; see the notes after them.", "values": {"electron_phonon_coupling_lambda": 0.35, "lambda_by_the_element_that_moves": {"La": 0.08, "Ni": 0.23, "Si": 0.05}, "three_lowest_branches_share_of_lambda_percent": 24, "most_strongly_coupled_share_of_the_zone_that_gives_half_of_lambda_percent": 45, "superconducting_temperature_K": 0.11, "superconducting_temperature_at_other_mu_star_K": {"0.10": 0.36, "0.16": 0}, "superconducting_temperature_anisotropic_K": 0.15, "superconducting_temperature_by_mcmillans_formula_K": 0.13, "superconducting_temperature_by_allen_and_dynes_formula_K": 0.13, "superconducting_gap_meV": 0.017, "london_penetration_depth_nm": 59, "coherence_length_nm": 3200, "sommerfeld_coefficient_with_phonon_enhancement_mJ_per_K2_per_mol_of_formula_units": 13, "states_of_both_spins_at_fermi_level_per_eV_per_atom": 0.67, "plasma_energy_eV": 3.9, "root_mean_square_fermi_speed_1e6_m_per_s": 0.35, "coupling_weighted_logarithmic_mean_phonon_energy_meV": 18, "coupling_weighted_root_mean_square_phonon_energy_meV": 22, "lambda_times_mean_square_phonon_energy_meV2": 170, "phonon_energy_below_which_half_of_lambda_lies_meV": 18, "highest_phonon_energy_meV": 46}, "structure": {"cell": {"a": 5.213, "b": 8.218, "c": 3.957}, "sites": [["La", "2a", 0, 0, 0], ["Ni", "4f", 0.25, 0.25, 0.5], ["Ni", "4i", 0, 0.342, 0], ["Si", "2c", 0.5, 0, 0.5]], "relaxed_in": "r²SCAN", "starting_structure": "a calculated one from the Materials Project"}, "ground_state": {"method": "r²SCAN", "program": "dft", "energy_above_hull_meV_per_atom": 0, "magnetic_order": "none"}, "notes_on_the_results": {"notes": ["The density of states is averaged over much less than 0.1 eV, and a mean over that range differs from it.", "The anisotropic transition temperature is from equations that let the gap vary over the Fermi surface, and follow the density of states away from the Fermi level. At a quarter of that temperature, the middle 90% of the states at the Fermi level have gaps of 0.015 to 0.029 meV, a spread of 67% of their mean. With a transition under 1 K, that spread is unsure, and isn't among the values.", "With an eighth of the points on the mesh for the Fermi surface, λ comes out 2% lower, and the transition 0.1 K lower. The full mesh's density of states is within 3% of the converged one. The phonons' own mesh wasn't refined. The phonons were calculated directly at none of the wavevectors that would double the primitive cell, so an instability there could be missed."]}, "run_times": {"this_property": ["r²SCAN single point, 2 runs (6 atoms): 8 s (96 k-points) and 14 s (1,100 k-points) on 4 vCPUs (AMD EPYC).", "r²SCAN relaxation (6 atoms, 504 k-points, 2 steps): 12 s on 4 vCPUs (AMD EPYC).", "r²SCAN DFPT electron–phonon coupling with its ground state, Boltzmann resistivity and Eliashberg equations (6 atoms, 9×9×9 k-mesh, 3×3×3 q-mesh, 22×22×22 fine k- and q-mesh): 1.9 h on 60 vCPUs (Intel Xeon).", "Together these used 116 vCPU-hours."]}}